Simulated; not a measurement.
{"material": "amorphous Ga₀.₉Al₀.₁O₀.₉₁N₀.₃₉ on Si", "family": "amorphous insulators on silicon, germanium and other cubic channels", "design": {"channel": "Si", "host": "Ga", "guest": "Al", "share": 0.1, "nitrogen": 0.3}, "what": "one periodic stack of amorphous Ga₀.₉Al₀.₁O₀.₉₁N₀.₃₉ and Si(001), with two interfaces", "formula": "Al6Ga57N29O67Si88", "method": "A stack is periodic, with two abrupt interfaces on Si(001), and has no native oxide, interlayer, hydrogen or fixed charge. The insulator has just enough extra anions to take the electrons of the faces' cut bonds. The insulator was melted and quenched between the faces by the learned potential PET-MAD, with every mass set to 25 u, under restraints that keep the channel whole, its back bonds free of anions, the anions apart and the film unpolarised. Then r²SCAN relaxed it for up to about eight steps at one k-point, with the channel's inner planes held, and lined up the two sides by the potentials at their atoms. The insulator's edges are medians over 6 cells of the glass alone, which PET-MAD quenched and r²SCAN relaxed. They are from PBE0 with 1/ε∞ of exact exchange, in one snapshot of PET-MAD's zero-point and 300 K vibrations. The channel's edges are HSE06's at r²SCAN's lattice, with the valence edge raised as spin–orbit coupling raises r²SCAN's. The code is our DFT code, but for the channel's lattice and spin–orbit shift and the glass's ε∞, which are VASP's.", "check_against_measurements": {"summary": "This method failed its check, against internal photoemission from one group on 12 channels and photoemission from seven groups on silicon. Between channels, a change in the insulator's conduction edge over the channel's valence edge was 0.68 eV off (root mean square), where 0.5 was allowed and predicting no change gives 0.70. A change of insulator was 0.69 eV off for electrons, against 0.64, and 0.87 for holes, against 0.92. Without silica, both were about twice as far off as predicting no change. Against internal photoemission, the conduction edges of insulators other than silica lay 0.5 eV too low on silicon, on average, and 0.5 eV too high on germanium. Barriers for holes were 0.7 eV too high on average, and Al₂O₃'s and HfO₂'s on silicon 0.9 to 2.3 eV too high. Nine of the alloy channels weren't compared, SiGe among them. The channel's gap, which the barrier for electrons subtracts, is unchecked, as are the density, the permittivity and the bonds.", "properties": {}}, "caveats": ["The potential feels no long-range field, and it sets where the ions near the interface end up, and so the interface's dipole. Melting eight pairs again in r²SCAN moved their mean barriers by up to 0.7 eV, and the standard errors leave that out.", "A stack has a gap if r²SCAN gives it over 0.3 eV at its one k-point. The others are averaged in, and the mean is unsound if they are the majority.", "By our own rule, a cell is partly crystallised if its cations' strongest Bragg peak is over half a perfect crystal's. Glassy ones have 0.15 to 0.4 of it, and some lie between.", "The hybrid's gaps of these glasses can miss those of real films by about 2 eV either way. Silica's is 9.9 eV against a measured 8.9 (Afanas'ev and Stesmans, 2000)."], "this_stack": {"electron_barrier_ev": null, "hole_barrier_ev": null, "r2scan_gap_at_one_k_point_ev": 0.021}, "mean_of_all_stacks": {"electron_barrier_ev": null, "hole_barrier_ev": null, "percent_with_a_gap": 0.0}, "partly_crystallised": false, "strongest_bragg_peak_of_the_cations": 0.195, "mean_atom_of_the_channel_faces": {"bonds_to_insulator_anions": 2.0, "bonds_to_insulator_cations": 0.125, "bonds_along_the_face": 0.0, "share_with_under_four_bonds": 0.0}, "largest_force_left_ev_angstrom": 0.226, "quench_ps": 14.7, "structure_from_learned_potential": {"lattice_angstrom": [[10.88, 0.0, 0.0], [0.0, 10.88, 0.0], [0.0, 0.0, 32.767]], "sites_fractional": [["Si", 0.9772, 0.9867, 0.4162], ["Si", 0.2794, 0.2715, 0.4181], ["Si", 0.9951, 0.4701, 0.4151], ["Si", 0.2723, 0.7586, 0.418], ["Si", 0.4869, 0.975, 0.4184], ["Si", 0.7741, 0.2764, 0.4115], ["Si", 0.468, 0.4889, 0.4132], ["Si", 0.7983, 0.7457, 0.4184], ["Si", 0.1333, 0.3632, 0.3729], ["Si", 0.3855, 0.1258, 0.3762], ["Si", 0.1307, 0.8806, 0.3789], ["Si", 0.369, 0.6262, 0.3698], ["Si", 0.6186, 0.3775, 0.3747], ["Si", 0.8739, 0.1246, 0.3724], ["Si", 0.6339, 0.8619, 0.3796], ["Si", 0.8906, 0.6135, 0.3725], ["Si", 0.001, 0.2475, 0.3315], ["Si", 0.2538, 0.0038, 0.3346], ["Si", 0.0081, 0.7533, 0.3337], ["Si", 0.2448, 0.4977, 0.3311], ["Si", 0.5032, 0.2485, 0.3321], ["Si", 0.7463, 0.9949, 0.3338], ["Si", 0.5046, 0.7517, 0.3328], ["Si", 0.7483, 0.5007, 0.3328], ["Si", 0.125, 0.125, 0.2905], ["Si", 0.375, 0.375, 0.2905], ["Si", 0.125, 0.625, 0.2905], ["Si", 0.375, 0.875, 0.2905], ["Si", 0.625, 0.125, 0.2905], ["Si", 0.875, 0.375, 0.2905], ["Si", 0.625, 0.625, 0.2905], ["Si", 0.875, 0.875, 0.2905], ["Si", 0.0, 0.0, 0.249], ["Si", 0.25, 0.25, 0.249], ["Si", 0.0, 0.5, 0.249], ["Si", 0.25, 0.75, 0.249], ["Si", 0.5, 0.0, 0.249], ["Si", 0.75, 0.25, 0.249], ["Si", 0.5, 0.5, 0.249], ["Si", 0.75, 0.75, 0.249], ["Si", 0.125, 0.375, 0.2075], ["Si", 0.375, 0.125, 0.2075], ["Si", 0.125, 0.875, 0.2075], ["Si", 0.375, 0.625, 0.2075], ["Si", 0.625, 0.375, 0.2075], ["Si", 0.875, 0.125, 0.2075], ["Si", 0.625, 0.875, 0.2075], ["Si", 0.875, 0.625, 0.2075], ["Si", 0.0, 0.25, 0.166], ["Si", 0.25, 0.0, 0.166], ["Si", 0.0, 0.75, 0.166], ["Si", 0.25, 0.5, 0.166], ["Si", 0.5, 0.25, 0.166], ["Si", 0.75, 0.0, 0.166], ["Si", 0.5, 0.75, 0.166], ["Si", 0.75, 0.5, 0.166], ["Si", 0.125, 0.125, 0.1245], ["Si", 0.375, 0.375, 0.1245], ["Si", 0.125, 0.625, 0.1245], ["Si", 0.375, 0.875, 0.1245], ["Si", 0.625, 0.125, 0.1245], ["Si", 0.875, 0.375, 0.1245], ["Si", 0.625, 0.625, 0.1245], ["Si", 0.875, 0.875, 0.1245], ["Si", 0.9943, 0.0026, 0.0821], ["Si", 0.2498, 0.2527, 0.0823], ["Si", 0.9986, 0.4968, 0.0844], ["Si", 0.2527, 0.7473, 0.0829], ["Si", 0.4962, 0.0046, 0.0819], ["Si", 0.7524, 0.2519, 0.0802], ["Si", 0.4918, 0.5076, 0.0808], ["Si", 0.7429, 0.7556, 0.0806], ["Si", 0.1144, 0.3661, 0.0412], ["Si", 0.3757, 0.135, 0.0389], ["Si", 0.126, 0.8756, 0.0448], ["Si", 0.3671, 0.63, 0.0345], ["Si", 0.6215, 0.3851, 0.0413], ["Si", 0.8772, 0.1232, 0.0355], ["Si", 0.6089, 0.8794, 0.0367], ["Si", 0.88, 0.6275, 0.0444], ["Si", 0.0406, 0.2091, 0.9918], ["Si", 0.2435, 0.0023, 0.0024], ["Si", 0.0223, 0.7348, 0.0025], ["Si", 0.2106, 0.511, 0.9997], ["Si", 0.5255, 0.2434, 0.9966], ["Si", 0.7199, 0.0225, 0.9961], ["Si", 0.4495, 0.7964, 0.9897], ["Si", 0.7606, 0.5028, 0.0024], ["Ga", 0.2028, 0.7546, 0.5227], ["O", 0.4183, 0.0305, 0.7181], ["Ga", 0.0211, 0.0521, 0.7359], ["N", 0.2007, 0.4392, 0.8766], ["N", 0.0452, 0.8735, 0.8185], ["Al", 0.8483, 0.334, 0.9311], ["Ga", 0.5106, 0.4318, 0.7168], ["N", 0.3446, 0.965, 0.8363], ["N", 0.9372, 0.2588, 0.5323], ["Ga", 0.7678, 0.9583, 0.7072], ["Ga", 0.808, 0.2106, 0.5021], ["Ga", 0.2978, 0.123, 0.8539], ["Ga", 0.813, 0.6081, 0.9202], ["O", 0.1151, 0.6243, 0.9861], ["Al", 0.653, 0.814, 0.7756], ["O", 0.6802, 0.1098, 0.7135], ["N", 0.3522, 0.482, 0.6954], ["N", 0.7812, 0.7114, 0.7913], ["Ga", 0.3468, 0.3756, 0.9231], ["N", 0.1717, 0.1143, 0.5463], ["Ga", 0.0097, 0.9989, 0.6524], ["O", 0.3677, 0.2106, 0.8969], ["N", 0.222, 0.1794, 0.4526], ["N", 0.2203, 0.4136, 0.9596], ["O", 0.9236, 0.5294, 0.5363], ["O", 0.8802, 0.3766, 0.4239], ["Al", 0.6271, 0.9726, 0.5022], ["O", 0.5328, 0.6362, 0.662], ["O", 0.6278, 0.9574, 0.7997], ["Al", 0.6497, 0.67, 0.6995], ["Ga", 0.9365, 0.4791, 0.8476], ["Ga", 0.9563, 0.8157, 0.5759], ["O", 0.6984, 0.495, 0.6046], ["Ga", 0.1788, 0.3646, 0.8262], ["Ga", 0.4683, 0.8693, 0.7301], ["O", 0.3407, 0.7759, 0.713], ["Ga", 0.4777, 0.8142, 0.5539], ["O", 0.4066, 0.6657, 0.8532], ["O", 0.4957, 0.3036, 0.9506], ["Ga", 0.5205, 0.6641, 0.9008], ["Ga", 0.2757, 0.5952, 0.8827], ["O", 0.795, 0.729, 0.5587], ["Ga", 0.5458, 0.2235, 0.8993], ["O", 0.5374, 0.5763, 0.4468], ["N", 0.6703, 0.5884, 0.8835], ["Ga", 0.509, 0.9351, 0.8474], ["O", 0.8611, 0.3456, 0.6587], ["N", 0.1426, 0.0914, 0.9731], ["Ga", 0.7889, 0.2526, 0.7073], ["O", 0.0743, 0.8905, 0.6115], ["Ga", 0.5274, 0.1524, 0.7355], ["Ga", 0.7164, 0.7482, 0.5096], ["Ga", 0.0248, 0.3974, 0.517], ["O", 0.1657, 0.4485, 0.7733], ["Ga", 0.2962, 0.0657, 0.675], ["N", 0.4037, 0.4293, 0.6051], ["O", 0.528, 0.3466, 0.8554], ["O", 0.7724, 0.9025, 0.4917], ["O", 0.4196, 0.2927, 0.7392], ["Ga", 0.5925, 0.11, 0.569], ["O", 0.3232, 0.9811, 0.6272], ["O", 0.0116, 0.6112, 0.8205], ["O", 0.5848, 0.0857, 0.8672], ["Ga", 0.27, 0.463, 0.5673], ["O", 0.9614, 0.0006, 0.8944], ["O", 0.1528, 0.3207, 0.6904], ["Ga", 0.5316, 0.5523, 0.6092], ["Al", 0.4065, 0.6426, 0.8004], ["Ga", 0.0144, 0.1298, 0.5639], ["N", 0.4303, 0.1582, 0.5606], ["Ga", 0.4552, 0.7049, 0.469], ["Ga", 0.9193, 0.255, 0.7893], ["O", 0.341, 0.9029, 0.9809], ["O", 0.7586, 0.9683, 0.9522], ["O", 0.6238, 0.1351, 0.9835], ["O", 0.6181, 0.552, 0.7382], ["O", 0.2525, 0.7022, 0.7925], ["Ga", 0.6778, 0.1091, 0.8202], ["N", 0.0259, 0.7764, 0.5175], ["O", 0.717, 0.299, 0.9008], ["O", 0.5982, 0.811, 0.868], ["O", 0.6219, 0.2289, 0.6103], ["Ga", 0.2592, 0.3813, 0.7325], ["N", 0.2061, 0.396, 0.5186], ["N", 0.3442, 0.4118, 0.4343], ["Ga", 0.9242, 0.7166, 0.6754], ["O", 0.4023, 0.5415, 0.9179], ["N", 0.2205, 0.7094, 0.6492], ["Ga", 0.7091, 0.3513, 0.6355], ["N", 0.0425, 0.7181, 0.7299], ["Ga", 0.9398, 0.9279, 0.5021], ["Ga", 0.1718, 0.8083, 0.7013], ["Ga", 0.3077, 0.0407, 0.5676], ["Ga", 0.9394, 0.8004, 0.7749], ["O", 0.59, 0.9428, 0.5589], ["O", 0.7294, 0.2251, 0.4548], ["N", 0.2753, 0.6826, 0.4696], ["O", 0.8776, 0.8883, 0.6674], ["N", 0.866, 0.7512, 0.8884], ["N", 0.6391, 0.8346, 0.7182], ["Ga", 0.6697, 0.4298, 0.8653], ["Ga", 0.0731, 0.1067, 0.9196], ["N", 0.9269, 0.1409, 0.6986], ["Ga", 0.0089, 0.2584, 0.6652], ["Al", 0.9561, 0.633, 0.4945], ["O", 0.0242, 0.1455, 0.6219], ["Ga", 0.4439, 0.2585, 0.6054], ["O", 0.4969, 0.7634, 0.779], ["Ga", 0.7628, 0.5289, 0.7696], ["O", 0.8955, 0.8589, 0.4209], ["Ga", 0.4552, 0.3286, 0.8042], ["O", 0.8236, 0.3851, 0.9803], ["O", 0.7821, 0.4507, 0.8213], ["O", 0.8358, 0.3555, 0.7517], ["Ga", 0.087, 0.4093, 0.9226], ["Ga", 0.2302, 0.5003, 0.4695], ["O", 0.1306, 0.1268, 0.8656], ["Ga", 0.1171, 0.607, 0.6153], ["O", 0.4277, 0.4883, 0.7861], ["O", 0.4974, 0.6608, 0.5718], ["N", 0.9973, 0.2541, 0.9407], ["Ga", 0.8368, 0.5812, 0.5844], ["N", 0.9234, 0.475, 0.905], ["O", 0.7278, 0.6052, 0.9678], ["O", 0.5808, 0.2113, 0.7866], ["O", 0.8014, 0.6279, 0.6964], ["O", 0.8845, 0.9434, 0.75], ["O", 0.3898, 0.8542, 0.4297], ["Ga", 0.2239, 0.216, 0.5058], ["O", 0.1784, 0.7389, 0.8771], ["O", 0.0092, 0.3403, 0.827], ["Ga", 0.2786, 0.3823, 0.6514], ["O", 0.9691, 0.8041, 0.9634], ["O", 0.8426, 0.1356, 0.8225], ["O", 0.9861, 0.0359, 0.4629], ["O", 0.5005, 0.7613, 0.9457], ["O", 0.3492, 0.2196, 0.6535], ["O", 0.6895, 0.1164, 0.5238], ["O", 0.54, 0.0248, 0.4606], ["O", 0.1556, 0.4386, 0.6146], ["N", 0.5548, 0.7959, 0.5009], ["O", 0.3017, 0.2521, 0.813], ["Ga", 0.7337, 0.7213, 0.8504], ["Ga", 0.0157, 0.7487, 0.8603], ["Ga", 0.2411, 0.8398, 0.6108], ["N", 0.307, 0.8595, 0.5561], ["Ga", 0.3615, 0.6444, 0.6763], ["Ga", 0.877, 0.8865, 0.926], ["O", 0.814, 0.6742, 0.4664], ["O", 0.9211, 0.9819, 0.5561], ["O", 0.199, 0.6228, 0.563], ["N", 0.9541, 0.6654, 0.6181], ["Ga", 0.2276, 0.8401, 0.83], ["N", 0.0467, 0.5156, 0.4636], ["Ga", 0.0009, 0.0403, 0.8361], ["N", 0.143, 0.9851, 0.6958], ["O", 0.6328, 0.3424, 0.6881], ["O", 0.0465, 0.1338, 0.7841], ["Ga", 0.1172, 0.6145, 0.773]]}, "structure_after_r2scan": {"lattice_angstrom": [[10.88, 0.0, 0.0], [0.0, 10.88, 0.0], [0.0, 0.0, 32.767]], "sites_fractional": [["Si", 0.9768, 0.992, 0.4156], ["Si", 0.2821, 0.2721, 0.4233], ["Si", 0.9928, 0.4728, 0.4156], ["Si", 0.2721, 0.7642, 0.4178], ["Si", 0.49, 0.9773, 0.4186], ["Si", 0.773, 0.28, 0.4108], ["Si", 0.4675, 0.495, 0.4138], ["Si", 0.7987, 0.7521, 0.4177], ["Si", 0.1339, 0.362, 0.3755], ["Si", 0.3842, 0.1285, 0.3779], ["Si", 0.1304, 0.8847, 0.3787], ["Si", 0.3669, 0.6284, 0.37], ["Si", 0.6169, 0.3817, 0.3752], ["Si", 0.8726, 0.128, 0.372], ["Si", 0.6341, 0.8638, 0.3791], ["Si", 0.8897, 0.616, 0.3725], ["Si", 0.0029, 0.2497, 0.3319], ["Si", 0.2558, 0.006, 0.3346], ["Si", 0.0083, 0.7547, 0.3337], ["Si", 0.2437, 0.496, 0.3318], ["Si", 0.5027, 0.2493, 0.3328], ["Si", 0.7472, 0.9962, 0.3334], ["Si", 0.5036, 0.7521, 0.3328], ["Si", 0.7484, 0.5012, 0.3327], ["Si", 0.125, 0.125, 0.2905], ["Si", 0.375, 0.375, 0.2905], ["Si", 0.125, 0.625, 0.2905], ["Si", 0.375, 0.875, 0.2905], ["Si", 0.625, 0.125, 0.2905], ["Si", 0.875, 0.375, 0.2905], ["Si", 0.625, 0.625, 0.2905], ["Si", 0.875, 0.875, 0.2905], ["Si", 0.0, 0.0, 0.249], ["Si", 0.25, 0.25, 0.249], ["Si", 0.0, 0.5, 0.249], ["Si", 0.25, 0.75, 0.249], ["Si", 0.5, 0.0, 0.249], ["Si", 0.75, 0.25, 0.249], ["Si", 0.5, 0.5, 0.249], ["Si", 0.75, 0.75, 0.249], ["Si", 0.125, 0.375, 0.2075], ["Si", 0.375, 0.125, 0.2075], ["Si", 0.125, 0.875, 0.2075], ["Si", 0.375, 0.625, 0.2075], ["Si", 0.625, 0.375, 0.2075], ["Si", 0.875, 0.125, 0.2075], ["Si", 0.625, 0.875, 0.2075], ["Si", 0.875, 0.625, 0.2075], ["Si", 0.0, 0.25, 0.166], ["Si", 0.25, 0.0, 0.166], ["Si", 0.0, 0.75, 0.166], ["Si", 0.25, 0.5, 0.166], ["Si", 0.5, 0.25, 0.166], ["Si", 0.75, 0.0, 0.166], ["Si", 0.5, 0.75, 0.166], ["Si", 0.75, 0.5, 0.166], ["Si", 0.125, 0.125, 0.1245], ["Si", 0.375, 0.375, 0.1245], ["Si", 0.125, 0.625, 0.1245], ["Si", 0.375, 0.875, 0.1245], ["Si", 0.625, 0.125, 0.1245], ["Si", 0.875, 0.375, 0.1245], ["Si", 0.625, 0.625, 0.1245], ["Si", 0.875, 0.875, 0.1245], ["Si", 0.9942, 0.0026, 0.0826], ["Si", 0.2503, 0.2527, 0.0827], ["Si", 0.999, 0.4969, 0.0846], ["Si", 0.2526, 0.7472, 0.0832], ["Si", 0.4971, 0.0043, 0.0818], ["Si", 0.7523, 0.2526, 0.0805], ["Si", 0.4922, 0.5077, 0.0811], ["Si", 0.743, 0.7551, 0.081], ["Si", 0.1152, 0.3654, 0.0416], ["Si", 0.3765, 0.1357, 0.0392], ["Si", 0.1258, 0.8759, 0.0456], ["Si", 0.3677, 0.6301, 0.0347], ["Si", 0.6223, 0.3862, 0.0415], ["Si", 0.8768, 0.1239, 0.036], ["Si", 0.6101, 0.8783, 0.0365], ["Si", 0.8808, 0.6289, 0.0447], ["Si", 0.0394, 0.2089, 0.9934], ["Si", 0.2443, 0.0018, 0.0039], ["Si", 0.0233, 0.736, 0.0033], ["Si", 0.2106, 0.512, 0.001], ["Si", 0.5278, 0.2429, 0.9976], ["Si", 0.7215, 0.0218, 0.997], ["Si", 0.4496, 0.7962, 0.9912], ["Si", 0.7625, 0.5034, 0.0032], ["Ga", 0.1988, 0.7725, 0.5203], ["O", 0.4307, 0.0512, 0.7123], ["Ga", 0.03, 0.0561, 0.7368], ["N", 0.2006, 0.4375, 0.877], ["N", 0.0474, 0.8711, 0.8201], ["Al", 0.849, 0.334, 0.9319], ["Ga", 0.4973, 0.4574, 0.725], ["N", 0.3476, 0.9662, 0.8385], ["N", 0.9313, 0.2742, 0.533], ["Ga", 0.7687, 0.9654, 0.7068], ["Ga", 0.8082, 0.226, 0.5004], ["Ga", 0.3007, 0.1249, 0.8551], ["Ga", 0.816, 0.6067, 0.9203], ["O", 0.1151, 0.6244, 0.9873], ["Al", 0.6543, 0.82, 0.7754], ["O", 0.6943, 0.1207, 0.7095], ["N", 0.3443, 0.4987, 0.6976], ["N", 0.7837, 0.7195, 0.792], ["Ga", 0.3507, 0.3746, 0.9254], ["N", 0.1696, 0.1592, 0.5585], ["Ga", 0.0272, 0.9959, 0.6476], ["O", 0.3739, 0.2115, 0.8979], ["N", 0.2392, 0.1889, 0.4625], ["N", 0.2215, 0.4162, 0.9601], ["O", 0.923, 0.541, 0.5369], ["O", 0.8791, 0.3787, 0.426], ["Al", 0.6298, 0.9874, 0.5034], ["O", 0.5304, 0.64, 0.6662], ["O", 0.6301, 0.9642, 0.7985], ["Al", 0.653, 0.6805, 0.6994], ["Ga", 0.938, 0.4721, 0.8468], ["Ga", 0.9573, 0.8252, 0.5739], ["O", 0.69, 0.5095, 0.6061], ["Ga", 0.1795, 0.3637, 0.8267], ["Ga", 0.4742, 0.8904, 0.7289], ["O", 0.3437, 0.7982, 0.713], ["Ga", 0.4716, 0.8335, 0.5535], ["O", 0.41, 0.6636, 0.8527], ["O", 0.4985, 0.305, 0.9518], ["Ga", 0.5211, 0.6675, 0.9018], ["Ga", 0.2793, 0.5914, 0.8823], ["O", 0.7889, 0.7394, 0.5594], ["Ga", 0.5496, 0.2273, 0.8983], ["O", 0.5349, 0.5827, 0.448], ["N", 0.6704, 0.594, 0.885], ["Ga", 0.5155, 0.944, 0.8461], ["O", 0.8404, 0.3403, 0.661], ["N", 0.1424, 0.0916, 0.975], ["Ga", 0.783, 0.2761, 0.7125], ["O", 0.0866, 0.8963, 0.6068], ["Ga", 0.5357, 0.1877, 0.7247], ["Ga", 0.716, 0.7548, 0.5092], ["Ga", 0.0271, 0.4071, 0.5166], ["O", 0.1747, 0.4557, 0.775], ["Ga", 0.3008, 0.0795, 0.6728], ["N", 0.4, 0.4535, 0.6045], ["O", 0.5295, 0.3498, 0.8535], ["O", 0.7696, 0.9115, 0.4934], ["O", 0.4033, 0.302, 0.7408], ["Ga", 0.5776, 0.1378, 0.564], ["O", 0.3263, 0.9907, 0.6256], ["O", 0.014, 0.6084, 0.821], ["O", 0.5903, 0.0968, 0.8631], ["Ga", 0.2641, 0.489, 0.568], ["O", 0.9617, 0.0039, 0.8942], ["O", 0.1474, 0.3422, 0.6881], ["Ga", 0.526, 0.5777, 0.6108], ["Al", 0.411, 0.6501, 0.7997], ["Ga", 0.0054, 0.1483, 0.5659], ["N", 0.413, 0.1845, 0.5554], ["Ga", 0.4536, 0.7136, 0.4687], ["Ga", 0.9376, 0.2508, 0.7803], ["O", 0.3418, 0.9029, 0.9824], ["O", 0.7634, 0.9695, 0.953], ["O", 0.6262, 0.1353, 0.9843], ["O", 0.6274, 0.5659, 0.7382], ["O", 0.2563, 0.7062, 0.7922], ["Ga", 0.6818, 0.1209, 0.8148], ["N", 0.0212, 0.7877, 0.5164], ["O", 0.715, 0.3048, 0.9019], ["O", 0.5993, 0.8165, 0.8672], ["O", 0.6022, 0.2451, 0.6094], ["Ga", 0.2514, 0.3873, 0.7315], ["N", 0.2079, 0.4171, 0.52], ["N", 0.3434, 0.4185, 0.4351], ["Ga", 0.9264, 0.734, 0.6739], ["O", 0.4057, 0.5399, 0.9175], ["N", 0.2206, 0.7243, 0.6506], ["Ga", 0.6903, 0.3612, 0.6376], ["N", 0.0456, 0.7277, 0.7307], ["Ga", 0.9372, 0.94, 0.5011], ["Ga", 0.1733, 0.82, 0.7017], ["Ga", 0.2965, 0.0551, 0.5694], ["Ga", 0.9417, 0.808, 0.7753], ["O", 0.5749, 0.9688, 0.5569], ["O", 0.7257, 0.2265, 0.4539], ["N", 0.2723, 0.6925, 0.4695], ["O", 0.8851, 0.9087, 0.6664], ["N", 0.8697, 0.7511, 0.8891], ["N", 0.6426, 0.8456, 0.7181], ["Ga", 0.6672, 0.4357, 0.8663], ["Ga", 0.0741, 0.1067, 0.9213], ["N", 0.9443, 0.1996, 0.7211], ["Ga", 0.0003, 0.269, 0.6711], ["Al", 0.9545, 0.641, 0.494], ["O", 0.9984, 0.1528, 0.6285], ["Ga", 0.4286, 0.281, 0.6022], ["O", 0.499, 0.7703, 0.7778], ["Ga", 0.7639, 0.5382, 0.7726], ["O", 0.8962, 0.8644, 0.4234], ["Ga", 0.4564, 0.3272, 0.8024], ["O", 0.8265, 0.3866, 0.9809], ["O", 0.7798, 0.4637, 0.8244], ["O", 0.8285, 0.387, 0.7536], ["Ga", 0.0886, 0.4079, 0.9232], ["Ga", 0.2296, 0.5105, 0.469], ["O", 0.1355, 0.1295, 0.8681], ["Ga", 0.1147, 0.6269, 0.6163], ["O", 0.446, 0.4956, 0.7838], ["O", 0.4642, 0.7202, 0.5934], ["N", 0.9977, 0.254, 0.942], ["Ga", 0.8344, 0.5924, 0.5847], ["N", 0.9253, 0.4724, 0.9045], ["O", 0.7321, 0.6061, 0.9681], ["O", 0.5838, 0.2213, 0.7806], ["O", 0.8013, 0.6441, 0.6899], ["O", 0.8914, 0.9497, 0.7476], ["O", 0.3938, 0.8559, 0.4303], ["Ga", 0.2527, 0.2376, 0.5152], ["O", 0.1819, 0.7352, 0.877], ["O", 0.0112, 0.339, 0.8223], ["Ga", 0.2755, 0.4043, 0.6515], ["O", 0.9747, 0.8064, 0.9635], ["O", 0.847, 0.1426, 0.8155], ["O", 0.9872, 0.0464, 0.4621], ["O", 0.4991, 0.7631, 0.9466], ["O", 0.3422, 0.2376, 0.6509], ["O", 0.692, 0.1319, 0.5243], ["O", 0.5384, 0.0248, 0.4619], ["O", 0.1533, 0.4608, 0.6145], ["N", 0.5521, 0.79, 0.5051], ["O", 0.3052, 0.2541, 0.815], ["Ga", 0.7356, 0.7254, 0.8515], ["Ga", 0.0184, 0.744, 0.8605], ["Ga", 0.2573, 0.8392, 0.608], ["N", 0.3013, 0.8821, 0.5522], ["Ga", 0.3609, 0.6602, 0.6781], ["Ga", 0.8808, 0.8873, 0.9263], ["O", 0.811, 0.6814, 0.4661], ["O", 0.9245, 0.9946, 0.5557], ["O", 0.2007, 0.6514, 0.5648], ["N", 0.9525, 0.6827, 0.6168], ["Ga", 0.2308, 0.8412, 0.8312], ["N", 0.0447, 0.5219, 0.464], ["Ga", 0.0092, 0.0415, 0.8367], ["N", 0.144, 0.9982, 0.6939], ["O", 0.607, 0.3389, 0.6946], ["O", 0.0684, 0.1186, 0.7874], ["Ga", 0.119, 0.6195, 0.7737]]}, "definitions": "The barrier for holes is the channel's valence edge less the insulator's, and that for electrons is the insulator's conduction edge less the channel's. By our own rule, the glass's valence edge passes over one filled level for every 20 anions, which in oxides usually puts it 0.2 to 0.7 eV under the highest, and with nitrogen can put it further. Its conduction edge passes over up to as many empty levels that are spread over fewer than ten atoms.", "notes_on_the_results": {"why_null": "Most of this design's stacks have no gap, so charge can cross their interfaces and pin the line-up. The mean barriers are left null, as are those of each stack with no gap."}, "run_times": ["r²SCAN and HSE06 on the channel's crystal in our DFT code (8 atoms): 26 s on 16 vCPUs (Intel Xeon).", "melt, quench and vibrations of the glass with PET-MAD, 6 runs (129 atoms): 1,239 to 4,733 s each on 4 vCPUs (AMD EPYC, Intel Xeon).", "r²SCAN relaxation of the glass in our DFT code, 6 runs (129 atoms): 116 to 1,002 s each on 16 vCPUs (AMD EPYC, Intel Xeon).", "levels of the glass in our DFT code, once with HSE06 and twice with dielectric-dependent PBE0, 6 runs (129 atoms): 725 to 1,958 s each on 16 vCPUs (AMD EPYC, Intel Xeon).", "melt and quench of the insulator on the channel with PET-MAD, 10 runs (247 atoms): 1,056 to 2,145 s each on 16 vCPUs (AMD EPYC).", "r²SCAN relaxation of the stack in our DFT code, 10 runs (247 atoms): 146 to 595 s each on 16 vCPUs (AMD EPYC, Intel Xeon)."]}